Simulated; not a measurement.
{"formula": "CsCl", "space_group": "Pm-3m", "property": "the gap and the moments in a hybrid functional", "method": {"name": "a hybrid functional, starting from the crystal as relaxed in r²SCAN+rVV10", "program": "dft", "settings": {"hybrid": "B3LYP"}, "run_in": "B3LYP", "as_run": ["The DFT code calculated the crystal as relaxed in r²SCAN+rVV10, with no atom moved, in B3LYP, which has 20% exact exchange at every range, with parameters fitted to molecules."], "in_general": "Bands and any moments are made self-consistent in the hybrid from the ground state's magnetic order, with atoms held and without spin–orbit coupling. The less a crystal screens, the more exact exchange it needs. In our tests against 125 nonmagnetic solids' measured gaps, HSE06 was mostly nearer where PBE0 gave under 5 eV, which averaged 0.5 too wide. PBE0 was nearer above. Beyond 6.5 eV both fell short. The DFT code gives the levels and the moments, and our own scripts find the band edges among them."}, "notes": ["The DFT code calculated the crystal as relaxed in r²SCAN+rVV10, with no atom moved, in B3LYP, which has 20% exact exchange at every range, with parameters fitted to molecules."], "structure": {"cell": {"a": 4.085}, "sites": [["Cs", "1a", 0, 0, 0], ["Cl", "1b", 0.5, 0.5, 0.5]], "relaxed_in": "r²SCAN+rVV10", "starting_structure": "a measured one from the Crystallography Open Database"}, "values": {"band_gap_by_B3LYP_in_eV": 7.04}, "notes_on_the_results": {"notes": ["Band gap (B3LYP): 7.04 eV, direct, at Γ. r²SCAN+rVV10's own gap is 5.81 eV, and direct."]}, "run_times": {"this_calculation": ["B3LYP single point with band energies (2 atoms, 5×5×5 k-mesh, bands at 4 k-points): 8 s on 16 vCPUs (AMD EPYC)."]}}